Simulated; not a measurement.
{"formula": "Hg4TeSe2S", "space_group": "I-42m", "property": "Seebeck coefficient against doping and temperature", "of": {"carriers": "holes"}, "method": {"name": "Boltzmann equation at a constant relaxation time, on HSE06's bands with spin–orbit coupling, as our own script fitted them to its levels and r²SCAN's", "program": "The DFT code and BoltzTraP2 26.3.1", "known_error": "In our tests on five undoped semimetals at 300 K, it had the wrong sign in two, and missed the measured coefficients by 8 to 79 μV/K, while it gave another, Fe₂VAl, a false gap of about 1 eV. In later tests with the DFT code on ScAs and WSi₂, whose bands overlap by over 1 eV, it had the right signs, and missed their small coefficients by up to 7 μV/K. In our tests on 16 doped crystals with gaps under 1 eV in r²SCAN, it missed 66 measured coefficients by 20 μV/K in the median, and nine in ten by under 70."}, "notes": ["BoltzTraP2 interpolated the bands from 183 k-points that symmetry leaves distinct, and misses further points near the edges by about 1 meV.", "The undoped values hang on the gap, and the coefficient above all on the assumption that electrons and holes have the same relaxation time.", "Each mass is that of one parabolic band with as many holes and the same conductivity or Seebeck coefficient. Those are of the holes alone, and count the undoped crystal's own among them.", "The values without an axis are for grains of all orientations side by side.", "While one sign of carrier conducts, the coefficient depends on how the relaxation time changes with energy, and not on its length. The second set of values has scattering in proportion to the density of states, which in doped crystals missed measurements by more, nearly always falling short, and sometimes had the wrong sign.", "Doping only moves the Fermi level in the static crystal's bands, which is crude at 10²¹ per cm³. Phonon drag and polarons are left out, and whether the crystal can be so doped or so heated isn't calculated."], "caution": "Some of these results are doubtful; see the notes after them.", "structure": {"cell": {"a": 6.181, "c": 12.323}, "sites": [["Hg", "8i", 0.2331, 0.2331, 0.374], ["Te", "2a", 0, 0, 0], ["Se", "4d", 0, 0.5, 0.25], ["S", "2b", 0, 0, 0.5]], "relaxed_in": "r²SCAN+rVV10", "starting_structure": "a calculated one from the Alexandria database"}, "values": {"net_doping_per_cm3": [1e+18, 1e+19, 1e+20, 1e+21], "seebeck_coefficient_microvolt_per_K": {"300 K": [-31, 180, 101, 38], "600 K": [-55, 61, 168, 73], "900 K": [-54, 0, 195, 103]}, "seebeck_coefficient_with_scattering_by_density_of_states_microvolt_per_K": {"300 K": [-129, -172, 41, 12], "600 K": [-76, -117, -95, 22], "900 K": [-61, -80, -140, 24]}, "seebeck_coefficient_by_axis_microvolt_per_K": {"a": {"300 K": [-18, 189, 104, 38], "600 K": [-52, 73, 170, 72], "900 K": [-53, 5, 198, 101]}, "c": {"300 K": [-48, 165, 96, 39], "600 K": [-59, 41, 164, 74], "900 K": [-56, -9, 189, 107]}}, "conductivity_over_relaxation_time_1e18_per_ohm_m_s": {"300 K": [0.41, 0.67, 4.6, 37], "600 K": [1.4, 1.2, 4.5, 37], "900 K": [2.6, 2.3, 4.6, 36]}, "conductivity_over_relaxation_time_by_axis_1e18_per_ohm_m_s": {"a": {"300 K": [0.35, 0.64, 4.6, 37], "600 K": [1.3, 1.1, 4.5, 37], "900 K": [2.5, 2.2, 4.6, 36]}, "c": {"300 K": [0.52, 0.72, 4.7, 38], "600 K": [1.6, 1.4, 4.6, 37], "900 K": [2.9, 2.5, 4.7, 37]}}, "undoped_seebeck_coefficient_microvolt_per_K": {"300 K": -76, "600 K": -65, "900 K": -59}, "undoped_seebeck_coefficient_with_scattering_by_density_of_states_microvolt_per_K": {"300 K": -104, "600 K": -70, "900 K": -59}, "undoped_seebeck_coefficient_by_axis_microvolt_per_K": {"a": {"300 K": -74, "600 K": -64, "900 K": -58}, "c": {"300 K": -80, "600 K": -67, "900 K": -60}}, "undoped_conductivity_over_relaxation_time_1e18_per_ohm_m_s": {"300 K": 0.49, "600 K": 1.4, "900 K": 2.7}, "undoped_conductivity_over_relaxation_time_by_axis_1e18_per_ohm_m_s": {"a": {"300 K": 0.42, "600 K": 1.3, "900 K": 2.5}, "c": {"300 K": 0.63, "600 K": 1.7, "900 K": 3.0}}, "undoped_carriers_of_each_sign_per_cm3": {"300 K": 9.1e+17, "600 K": 3.5e+18, "900 K": 8e+18}, "fermi_level_below_the_valence_band_top_eV": {"300 K": [-0.05, 0.01, 0.11, 0.38], "600 K": [-0.11, -0.06, 0.08, 0.37], "900 K": [-0.18, -0.13, 0.03, 0.35]}, "conductivity_mass_in_electron_masses": {"300 K": [0.44, 0.48, 0.61, 0.76], "600 K": [0.57, 0.58, 0.63, 0.76], "900 K": [0.64, 0.64, 0.67, 0.78]}, "seebeck_mass_in_electron_masses": {"300 K": [0.56, 0.6, 0.79, 1.3], "600 K": [0.74, 0.75, 0.84, 1.2], "900 K": [0.87, 0.88, 0.93, 1.2]}, "highest_power_factor_over_relaxation_time_1e10_W_per_m_K2_s": {"300 K": 5.4, "600 K": 19, "900 K": 39}, "doping_at_that_power_factor_per_cm3": {"300 K": 1e+21, "600 K": 1e+21, "900 K": 1e+21}, "seebeck_coefficient_at_that_power_factor_microvolt_per_K": {"300 K": 38, "600 K": 73, "900 K": 103}, "with_a_coefficient_of_at_least_100_microvolt_per_K": {"highest_power_factor_over_relaxation_time_1e10_W_per_m_K2_s": {"300 K": 4.7, "600 K": 17}, "doping_at_that_power_factor_per_cm3": {"300 K": 1e+20, "600 K": 4e+20}, "seebeck_coefficient_at_that_power_factor_microvolt_per_K": {"300 K": 101, "600 K": 101}}, "gap_of_these_bands_eV": 0.03}, "ground_state": {"method": "r²SCAN+rVV10", "program": "dft", "energy_above_hull_meV_per_atom": 30, "magnetic_order": "none"}, "notes_on_the_results": {"notes": ["The bands are r²SCAN's, corrected by a fit to HSE06's own levels at 47 k-points. Near the edges the fit misses a point that is left out of it by about 14 meV, on average.", "The bands have a gap of 0.03 eV, against a gap of 0.01 eV in r²SCAN with spin–orbit coupling. A narrow gap or an overlap can change much with the method, and these results with it. HSE06 was made self-consistent on a thin k-mesh, which can widen a narrow gap by about 0.05 eV.", "Within 0.3 eV of their top, the valence bands have maxima at a point near k = (0.04, 0.04, 0) (one valley, with one spin) and at a point near k = (0.04, 0.04, 0) (one valley, with one spin, 0.03 eV lower). Here k is in the reciprocal axes of the conventional cell. Near the valence band's top the fit misses one of HSE06's own levels by 69 meV, so a valley there may be only the fit's, and the holes' masses and coefficients may be well off. Valleys with a barrier of under 15 meV between them count as one. Where the coupling parts the spins, a valley that is named for a point may lie beside it.", "If the real crystal has a gap, even HSE06 may leave it too narrow or closed, since the structure was relaxed without one, which can move the bonds that set it.", "The undoped crystal's own electrons and holes change the coefficient by 10 μV/K or more up to 10¹⁹ per cm³ at 300 K, up to 10¹⁹ at 600 K and up to 10²⁰ at 900 K, and the second set's often at heavier doping and lower temperature too. Those values, of which some even have their sign reversed, hang on the gap, and on giving electrons and holes the same relaxation time.", "The highest power factor is sought among the dopings of 10¹⁷ to 10²¹ per cm³ that give the coefficient the carriers' own sign, and leave the Fermi level within 0.5 eV of the gap. At 300, 600 and 900 K it is still rising at one of those limits. At 300 and 600 K its coefficient is under 100 μV/K in size, so the carriers' own conduction of heat would leave a poor thermoelectric.", "The remaining notes are on the crystal's structure and ground state.", "The ground state's bands, in r²SCAN+rVV10, touch or overlap only slightly, and that functional can close a real gap."]}, "run_times": {"this_property": ["r²SCAN single point, 2 runs (8 atoms): 9 s (36 k-points) and 27 s (392 k-points) on 4 vCPUs (AMD EPYC).", "r²SCAN single point with band energies, 3 runs (8 atoms, 200 k-points): from 18 s (bands at 11 k-points) to 41 s (bands at 100 k-points) on 4 vCPUs (AMD EPYC), summing to 80 s.", "r²SCAN single point with band energies (8 atoms, 200 k-points, bands at 301 k-points): 24 s on 16 vCPUs (AMD EPYC).", "r²SCAN+SOC single point with band energies, 6 runs (8 atoms, 245 k-points): from 22 s (bands at 5 k-points) to 77 s (bands at 78 k-points) on 16 vCPUs, summing to 4.2 min.", "Gaussian-process model of a hybrid's correction to the bands, 4 runs: 1 to 2 s each on 4 vCPUs (AMD EPYC), summing to 7 s.", "HSE06+SOC single point with band energies, 3 runs (8 atoms, 16 k-points, light settings): from 3.7 min (bands at 18 k-points) to 4.3 min (bands at 12 k-points) on 16 vCPUs (AMD EPYC), summing to 12 min.", "BoltzTraP2, band interpolation and Boltzmann transport (8 atoms, 8 bands, 183 irreducible k-points): 10 s on 4 vCPUs (AMD EPYC).", "BoltzTraP2, band interpolation and search for valleys (8 atoms, 8 bands, 183 irreducible k-points): 11 s on 4 vCPUs (AMD EPYC).", "Together these used 4.6 vCPU-hours."]}}